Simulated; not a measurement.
{"material": "PtAl₂ on In₂AsP(001)", "family": "metallic compounds on III–V and II–VI semiconductors", "design": {"semiconductor": "In2AsP", "face": "(001)", "contact": "PtAl2"}, "name": "PtAl₂ on In₂AsP(001)", "semiconductor": "In2AsP", "semiconductor_face": "(001)", "contact": "PtAl2", "contact_structure": "relaxed from COD 9009032", "contact_space_group": "Fm-3m", "spin": "none, so any magnetic order is left out", "terminating_element": null, "segregated_element": null, "method": "Periodic cells of alternating semiconductor and contact, each with two interfaces and its own orientation of the contact, which takes the strain. The learned potential PET-MAD chose each cell's endings and arrangement. Our DFT code then relaxed all but the semiconductor's middle in r²SCAN (PAW, 480 eV). A barrier joins r²SCAN's Fermi level to the bulk's HSE06 band edges through the electrostatic potential in that middle, with spin–orbit coupling in the valence edge. It and the interface energy are means of the cell's two interfaces. The interface energy is against the bulk semiconductor and the strained contact, whose strain energy is the learned potential's, at the chemical potentials given, which are in the middle of any range that is left free, and against the pure element for any added atoms. That with no reservoir has each cell at the potentials that favour it least, of those that the two crystals allow with the difference between the two mixed elements held as given. A relaxation has settled once its forces are under 0.12 eV/Å and the next step promises under 0.03 eV, or once they are under 0.35 eV/Å and two steps have gained under 0.03 eV.", "check_against_measurements": {"summary": "This method failed its comparison with measurements on such contacts. Against 47 published barriers of cleanly laid contacts on III–V crystals, nearly all pure metals and two on an antimony-covered face, it was 0.30 eV off (root mean square), and 0.19 eV too low on average. The difference between two contacts on one crystal was 0.22 eV off, which is worse than the 0.17 eV of predicting none, though the difference between two semiconductors under one metal did beat that. These compounds, the ordered alloys and interface energies are unchecked. So these values are this method's, and aren't known to be a real contact's.", "properties": {}}, "notes": ["arsenic's chemical potential is against its layers as r²SCAN relaxed them, which lie much further apart than in grey arsenic", "every interface is clean and at 0 K; the search lets the outer 3 to 4 Å of each crystal mix, which for a reactive metal can take up most or all of the contact, as that may be only 11 Å thick", "the search is short and can miss the lowest arrangement, and the barriers have no image lowering or band bending", "the k-mesh is shifted to leave out the zone's centre, so states at a band's very edge aren't sampled; a negative barrier means that the Fermi level lies in the band, and its size is rough", "VASP supplied the band edges' small steps from the k-mesh to the true extrema, and the spin–orbit shift", "the two mixed elements' chemical potentials differ as the energies of formation of InAs and InP do, or as nearly as the contact allows", "In₂AsP is an ordered crystal, which stands for the alloy with equal parts"], "caution": "Some of these results are doubtful; see the notes after them.", "electron_barrier_eV": 0.09, "hole_barrier_eV": 0.66, "hse06_band_gap_eV": 0.75, "interface_energy_J_per_m2": 0.89, "interface_energy_with_no_reservoir_J_per_m2": 1.38, "values_are": "means over the cells", "cells_without_a_result": 0, "barrier_standard_error_eV": 0.08, "barrier_standard_error_is": "from the 0.14 eV by which such a contact's cells usually scatter", "chemical_potentials_against_the_elements_eV": {"In": -0.37, "As": -0.39, "P": -0.37, "Pt": -1.45, "Al": -0.73}, "cells": [{"contact_face": "(100)", "contact_strains_percent": [1.7, 1.7], "area_angstrom2": 36.1, "formula": "Al16As10In18P10Pt10", "electron_barrier_eV": 0.13, "hole_barrier_eV": 0.62, "interface_energy_J_per_m2": 0.69, "k_mesh": [4, 4, 1], "largest_force_eV_per_angstrom": 0.109, "relaxation_settled": true, "thickest_mixed_layer_angstrom": 0.0, "contact_atoms": 26, "contact_atoms_over_3.6_angstrom_from_the_semiconductors": 18, "structure_from_the_learned_potential": {"lattice_angstrom": [[4.247, 4.248, 0.0], [-4.247, 4.248, 0.0], [-4.25, -0.005, 41.017]], "species": ["Pt", "Pt", "Al", "Al", "Al", "Al", "Pt", "Pt", "P", "P", "In", "In", "As", "As", "In", "In", "P", "P", "In", "In", "As", "As", "In", "In", "P", "P", "In", "In", "As", "As", "In", "In", "P", "P", "In", "In", "As", "As", "In", "In", "P", "P", "In", "In", "As", "As", "Pt", "Pt", "Al", "Al", "Al", "Al", "Pt", "Pt", "Al", "Al", "Al", "Al", "Pt", "Pt", "Al", "Al", "Al", "Al"], "cartesian_positions_angstrom": [[0.0, 4.246, -17.488], [4.248, 4.246, -17.488], [0.003, 2.124, -16.074], [0.003, 6.372, -16.075], [-2.125, 4.254, -16.028], [2.123, 4.254, -16.028], [2.125, 6.379, -14.634], [2.126, 2.131, -14.634], [0.002, 2.136, -13.53], [0.002, 6.384, -13.529], [0.004, 4.26, -12.062], [0.004, 0.013, -12.062], [-2.12, 4.254, -10.5], [2.127, 4.254, -10.5], [2.123, 2.13, -8.955], [2.123, 6.378, -8.955], [0.0, 6.372, -7.501], [0.0, 2.124, -7.501], [0.0, 0.0, -6.048], [0.0, 4.248, -6.048], [2.124, 4.248, -4.501], [-2.124, 4.248, -4.501], [2.124, 2.124, -2.952], [2.124, 6.372, -2.952], [0.0, 6.372, -1.5], [0.0, 2.124, -1.5], [0.0, 0.0, -0.047], [0.0, 4.248, -0.047], [2.124, 4.248, 1.5], [-2.124, 4.248, 1.5], [2.124, 2.124, 3.048], [2.124, 6.372, 3.048], [0.0, 6.372, 4.501], [0.0, 2.124, 4.501], [0.0, 0.0, 5.954], [0.0, 4.248, 5.954], [2.124, 4.248, 7.501], [-2.124, 4.248, 7.501], [2.121, 2.124, 9.054], [2.121, 6.372, 9.054], [-0.002, 2.121, 10.498], [-0.002, 6.369, 10.498], [4.235, 4.245, 11.97], [-0.012, 4.245, 11.97], [-2.135, 4.227, 13.55], [2.112, 4.227, 13.549], [2.118, 6.351, 14.882], [-2.129, 6.351, 14.882], [-0.008, 6.359, 16.229], [-0.008, 2.111, 16.229], [2.118, 4.229, 16.255], [-2.129, 4.229, 16.255], [-0.003, 8.483, 17.711], [-0.003, 4.234, 17.71], [-0.002, 2.111, 19.167], [-0.002, 6.359, 19.167], [-2.127, 4.236, 19.161], [2.12, 4.236, 19.161], [-2.125, 6.36, 20.611], [2.122, 6.36, 20.611], [2.122, 4.238, 22.056], [-2.125, 4.238, 22.057], [-0.002, 6.365, 22.063], [-0.002, 2.117, 22.063]]}, "structure_relaxed_in_r2scan": {"lattice_angstrom": [[4.247, 4.248, 0.0], [-4.247, 4.248, 0.0], [-4.255, -0.008, 40.944]], "species": ["Pt", "Pt", "Al", "Al", "Al", "Al", "Pt", "Pt", "P", "P", "In", "In", "As", "As", "In", "In", "P", "P", "In", "In", "As", "As", "In", "In", "P", "P", "In", "In", "As", "As", "In", "In", "P", "P", "In", "In", "As", "As", "In", "In", "P", "P", "In", "In", "As", "As", "Pt", "Pt", "Al", "Al", "Al", "Al", "Pt", "Pt", "Al", "Al", "Al", "Al", "Pt", "Pt", "Al", "Al", "Al", "Al"], "cartesian_positions_angstrom": [[0.001, 4.247, -17.442], [4.248, 4.247, -17.442], [0.001, 2.123, -16.078], [0.001, 6.371, -16.078], [-2.123, 4.248, -16.081], [2.125, 4.248, -16.081], [2.125, 6.372, -14.602], [2.125, 2.124, -14.602], [0.001, 2.129, -13.525], [0.001, 6.377, -13.525], [0.002, 4.253, -12.052], [0.002, 0.005, -12.052], [-2.121, 4.25, -10.494], [2.126, 4.25, -10.494], [2.124, 2.126, -8.949], [2.124, 6.374, -8.949], [0.0, 6.372, -7.501], [0.0, 2.124, -7.501], [0.0, 0.0, -6.048], [0.0, 4.248, -6.048], [2.124, 4.248, -4.501], [-2.124, 4.248, -4.501], [2.124, 2.124, -2.952], [2.124, 6.372, -2.952], [0.0, 6.372, -1.5], [0.0, 2.124, -1.5], [0.0, 0.0, -0.047], [0.0, 4.248, -0.047], [2.124, 4.248, 1.5], [-2.124, 4.248, 1.5], [2.124, 2.124, 3.048], [2.124, 6.372, 3.048], [0.0, 6.372, 4.501], [0.0, 2.124, 4.501], [0.0, 0.0, 5.954], [0.0, 4.248, 5.954], [2.124, 4.248, 7.501], [-2.124, 4.248, 7.501], [2.12, 2.123, 9.055], [2.121, 6.371, 9.055], [-0.004, 2.118, 10.507], [-0.004, 6.365, 10.507], [4.239, 4.24, 11.97], [-0.009, 4.24, 11.97], [-2.132, 4.24, 13.547], [2.115, 4.24, 13.547], [2.117, 6.364, 14.868], [-2.13, 6.364, 14.867], [-0.006, 6.362, 16.292], [-0.006, 2.114, 16.292], [2.117, 4.239, 16.258], [-2.13, 4.239, 16.258], [-0.006, 8.485, 17.669], [-0.006, 4.238, 17.669], [-0.006, 2.114, 19.152], [-0.006, 6.362, 19.152], [-2.13, 4.24, 19.165], [2.117, 4.24, 19.165], [-2.13, 6.364, 20.575], [2.117, 6.364, 20.575], [2.117, 4.24, 22.002], [-2.13, 4.24, 22.002], [-0.006, 6.363, 21.986], [-0.006, 2.115, 21.986]]}}, {"contact_face": "(100)", "contact_strains_percent": [1.7, 1.7], "area_angstrom2": 90.2, "formula": "Al50As26In45P25Pt23", "electron_barrier_eV": 0.09, "hole_barrier_eV": 0.66, "interface_energy_J_per_m2": 0.92, "rough_electron_barriers_at_the_semiconductors_upper_and_lower_faces_from_the_field_in_its_middle_eV": [0.2, -0.01], "k_mesh": [4, 4, 1], "largest_force_eV_per_angstrom": 0.038, "relaxation_settled": true, "thickest_mixed_layer_angstrom": 0.2, "contact_atoms": 73, "contact_atoms_over_3.6_angstrom_from_the_semiconductors": 48, "structure_from_the_learned_potential": {"lattice_angstrom": [[-8.495, 4.248, 0.0], [-4.247, -8.496, 0.0], [-2.74, -0.264, 42.811]], "species": ["Al", "Al", "Al", "Al", "Al", "Al", "Al", "Al", "Al", "Al", "Pt", "Pt", "Pt", "Pt", "Pt", "Al", "Al", "Al", "Al", "Al", "Al", "Al", "Al", "Al", "Al", "P", "P", "P", "As", "P", "P", "In", "In", "In", "In", "In", "As", "As", "As", "As", "As", "In", "In", "In", "In", "In", "P", "P", "P", "P", "P", "In", "In", "In", "In", "In", "As", "As", "As", "As", "As", "In", "In", "In", "In", "In", "P", "P", "P", "P", "P", "In", "In", "In", "In", "In", "As", "As", "As", "As", "As", "In", "In", "In", "In", "In", "P", "P", "P", "P", "P", "In", "In", "In", "In", "In", "As", "As", "As", "As", "As", "In", "In", "In", "In", "In", "P", "P", "P", "P", "P", "In", "In", "In", "In", "As", "In", "As", "As", "Pt", "As", "Pt", "As", "Pt", "Al", "Al", "Al", "Al", "Al", "Al", "Al", "Al", "Al", "Al", "Pt", "Pt", "Pt", "Pt", "Pt", "Al", "Al", "Al", "Al", "Al", "Al", "Al", "Al", "Al", "Al", "Pt", "Pt", "Pt", "Pt", "Pt", "Al", "Al", "Al", "Al", "Al", "Al", "Al", "Al", "Al", "Al", "Pt", "Pt", "Pt", "Pt", "Pt"], "cartesian_positions_angstrom": [[-5.019, 0.404, -18.47], [-11.812, -4.667, -18.461], [-2.037, -0.014, -18.418], [-8.065, 0.785, -18.405], [-8.762, -5.072, -18.406], [-5.47, -2.579, -18.382], [-5.853, -5.558, -18.386], [-2.471, -2.97, -18.382], [-11.351, -1.703, -18.373], [-8.412, -2.139, -18.325], [-6.297, 2.116, -17.064], [-3.766, -1.28, -16.977], [-4.565, -7.237, -16.966], [-7.026, -3.901, -16.789], [-9.806, -0.387, -16.775], [-5.116, 0.41, -15.658], [-11.708, -4.673, -15.634], [-8.067, 1.015, -15.617], [-8.783, -5.263, -15.614], [-2.054, -0.004, -15.6], [-8.433, -2.168, -15.574], [-5.52, -2.422, -15.452], [-11.305, -1.874, -15.42], [-2.439, -2.812, -15.396], [-5.903, -5.705, -15.39], [-9.863, -3.656, -14.267], [-9.1, 2.786, -14.212], [-3.511, 1.461, -14.212], [-6.987, -0.621, -14.165], [-4.021, -2.484, -13.611], [-4.332, -6.052, -13.595], [-4.13, -0.236, -12.252], [-4.353, -8.275, -12.211], [-8.711, -3.495, -11.865], [-4.244, -4.254, -11.845], [-8.319, -0.725, -11.76], [-2.132, 0.009, -10.552], [-10.794, -4.26, -10.52], [-6.495, -4.257, -10.53], [-6.168, 0.012, -10.508], [-10.523, 0.028, -10.474], [-6.37, 2.126, -8.951], [-10.642, -2.118, -8.938], [-6.391, -6.37, -8.963], [-6.348, -2.142, -8.945], [-2.108, -2.09, -8.948], [-8.495, -6.372, -7.501], [-8.495, -2.124, -7.501], [-4.247, -6.372, -7.501], [-4.247, -2.124, -7.501], [-8.495, 2.124, -7.501], [-8.495, -4.248, -6.048], [-8.495, 0.0, -6.048], [-4.247, -4.248, -6.048], [-4.247, 0.0, -6.048], [0.0, 0.0, -6.048], [-10.618, -4.248, -4.501], [-10.618, 0.0, -4.501], [-6.371, -4.248, -4.501], [-6.371, 0.0, -4.501], [-2.124, 0.0, -4.501], [-6.371, 2.124, -2.952], [-10.618, -2.124, -2.952], [-6.371, -6.372, -2.952], [-6.371, -2.124, -2.952], [-2.124, -2.124, -2.952], [-8.495, -6.372, -1.5], [-8.495, -2.124, -1.5], [-4.247, -6.372, -1.5], [-4.247, -2.124, -1.5], [-8.495, 2.124, -1.5], [-8.495, -4.248, -0.047], [-8.495, 0.0, -0.047], [-4.247, -4.248, -0.047], [-4.247, 0.0, -0.047], [0.0, 0.0, -0.047], [-10.618, -4.248, 1.5], [-10.618, 0.0, 1.5], [-6.371, -4.248, 1.5], [-6.371, 0.0, 1.5], [-2.124, 0.0, 1.5], [-6.371, 2.124, 3.048], [-10.618, -2.124, 3.048], [-6.371, -6.372, 3.048], [-6.371, -2.124, 3.048], [-2.124, -2.124, 3.048], [-8.495, -6.372, 4.501], [-8.495, -2.124, 4.501], [-4.247, -6.372, 4.501], [-4.247, -2.124, 4.501], [-8.495, 2.124, 4.501], [-8.495, -4.248, 5.954], [-8.495, 0.0, 5.954], [-4.247, -4.248, 5.954], [-4.247, 0.0, 5.954], [0.0, 0.0, 5.954], [-10.618, -4.248, 7.501], [-10.618, 0.0, 7.501], [-6.371, -4.248, 7.501], [-6.371, 0.0, 7.501], [-2.124, 0.0, 7.501], [-6.38, 2.123, 9.074], [-10.619, -2.134, 9.035], [-6.496, -6.393, 9.07], [-6.377, -2.121, 9.015], [-2.011, -2.099, 9.075], [-4.209, -1.715, 10.34], [-4.301, -6.214, 10.38], [-8.501, -2.309, 10.466], [-8.413, 1.798, 10.611], [-4.341, 1.966, 10.645], [-4.182, -3.929, 11.435], [-8.445, -4.394, 11.982], [-8.145, -0.454, 12.19], [-4.882, -0.082, 12.281], [-7.805, 3.018, 12.514], [-4.378, -7.234, 12.757], [-2.048, -3.932, 13.067], [-6.104, -3.753, 13.212], [-6.447, -1.397, 14.184], [-3.05, 0.926, 14.248], [-3.994, -5.063, 14.32], [-9.736, -4.101, 14.327], [-9.037, 1.88, 14.326], [-5.22, -3.224, 15.652], [-7.724, 0.187, 15.657], [-8.045, -2.718, 15.682], [-7.34, 3.089, 15.69], [-2.26, -3.704, 15.688], [-4.82, -0.307, 15.7], [-11.154, -2.352, 15.707], [-5.62, -6.212, 15.734], [-1.78, -0.76, 15.742], [-8.549, -5.83, 15.744], [-4.33, -7.934, 17.137], [-3.512, -1.992, 17.135], [-9.43, -1.128, 17.143], [-6.016, 1.443, 17.148], [-6.899, -4.523, 17.156], [-4.764, -0.279, 18.596], [-8.172, -2.824, 18.596], [-7.313, 3.121, 18.603], [-2.224, -3.683, 18.596], [-5.623, -6.245, 18.607], [-7.728, 0.152, 18.586], [-11.13, -2.405, 18.602], [-1.81, -0.704, 18.599], [-5.209, -3.252, 18.601], [-8.579, -5.795, 18.619], [-9.024, 1.844, 20.048], [-3.927, -4.957, 20.052], [-3.071, 0.992, 20.064], [-6.472, -1.554, 20.062], [-9.864, -4.099, 20.061], [-7.772, 0.133, 21.49], [-11.15, -2.405, 21.505], [-1.783, -0.697, 21.497], [-5.208, -3.264, 21.505], [-8.588, -5.797, 21.51], [-2.229, -3.678, 21.5], [-5.622, -6.228, 21.518], [-4.774, -0.281, 21.494], [-8.17, -2.824, 21.517], [-7.325, 3.12, 21.502], [-3.509, -1.982, 22.934], [-6.898, -4.529, 22.969], [-6.048, 1.417, 22.928], [-9.487, -1.149, 22.96], [-4.319, -7.909, 22.961]]}, "structure_relaxed_in_r2scan": {"lattice_angstrom": [[-8.495, 4.248, 0.0], [-4.247, -8.496, 0.0], [-2.721, -0.257, 42.772]], "species": ["Al", "Al", "Al", "Al", "Al", "Al", "Al", "Al", "Al", "Al", "Pt", "Pt", "Pt", "Pt", "Pt", "Al", "Al", "Al", "Al", "Al", "Al", "Al", "Al", "Al", "Al", "P", "P", "P", "As", "P", "P", "In", "In", "In", "In", "In", "As", "As", "As", "As", "As", "In", "In", "In", "In", "In", "P", "P", "P", "P", "P", "In", "In", "In", "In", "In", "As", "As", "As", "As", "As", "In", "In", "In", "In", "In", "P", "P", "P", "P", "P", "In", "In", "In", "In", "In", "As", "As", "As", "As", "As", "In", "In", "In", "In", "In", "P", "P", "P", "P", "P", "In", "In", "In", "In", "In", "As", "As", "As", "As", "As", "In", "In", "In", "In", "In", "P", "P", "P", "P", "P", "In", "In", "In", "In", "As", "In", "As", "As", "Pt", "As", "Pt", "As", "Pt", "Al", "Al", "Al", "Al", "Al", "Al", "Al", "Al", "Al", "Al", "Pt", "Pt", "Pt", "Pt", "Pt", "Al", "Al", "Al", "Al", "Al", "Al", "Al", "Al", "Al", "Al", "Pt", "Pt", "Pt", "Pt", "Pt", "Al", "Al", "Al", "Al", "Al", "Al", "Al", "Al", "Al", "Al", "Pt", "Pt", "Pt", "Pt", "Pt"], "cartesian_positions_angstrom": [[-5.031, 0.385, -18.461], [-11.814, -4.659, -18.447], [-2.037, -0.009, -18.398], [-8.078, 0.784, -18.392], [-8.76, -5.068, -18.391], [-5.485, -2.548, -18.357], [-5.873, -5.565, -18.355], [-2.454, -2.965, -18.35], [-11.34, -1.718, -18.353], [-8.42, -2.132, -18.329], [-6.296, 2.116, -17.075], [-3.764, -1.284, -16.971], [-4.564, -7.233, -16.96], [-7.028, -3.892, -16.793], [-9.8, -0.396, -16.773], [-5.131, 0.407, -15.688], [-11.681, -4.664, -15.661], [-8.077, 1.044, -15.645], [-8.773, -5.283, -15.636], [-2.056, -0.004, -15.604], [-8.431, -2.17, -15.575], [-5.536, -2.4, -15.447], [-11.286, -1.888, -15.411], [-2.417, -2.813, -15.392], [-5.92, -5.706, -15.391], [-9.85, -3.683, -14.274], [-9.082, 2.819, -14.224], [-3.524, 1.445, -14.224], [-6.997, -0.589, -14.187], [-4.017, -2.484, -13.611], [-4.335, -6.043, -13.595], [-4.126, -0.256, -12.251], [-4.354, -8.256, -12.216], [-8.716, -3.497, -11.861], [-4.24, -4.252, -11.847], [-8.321, -0.751, -11.759], [-2.129, 0.008, -10.553], [-10.806, -4.265, -10.518], [-6.491, -4.263, -10.532], [-6.165, 0.013, -10.518], [-10.524, 0.034, -10.475], [-6.369, 2.12, -8.954], [-10.645, -2.123, -8.947], [-6.387, -6.37, -8.968], [-6.343, -2.136, -8.956], [-2.109, -2.092, -8.951], [-8.495, -6.372, -7.501], [-8.495, -2.124, -7.501], [-4.247, -6.372, -7.501], [-4.247, -2.124, -7.501], [-8.495, 2.124, -7.501], [-8.495, -4.248, -6.048], [-8.495, 0.0, -6.048], [-4.247, -4.248, -6.048], [-4.247, 0.0, -6.048], [0.0, 0.0, -6.048], [-10.618, -4.248, -4.501], [-10.618, 0.0, -4.501], [-6.371, -4.248, -4.501], [-6.371, 0.0, -4.501], [-2.124, 0.0, -4.501], [-6.371, 2.124, -2.952], [-10.618, -2.124, -2.952], [-6.371, -6.372, -2.952], [-6.371, -2.124, -2.952], [-2.124, -2.124, -2.952], [-8.495, -6.372, -1.5], [-8.495, -2.124, -1.5], [-4.247, -6.372, -1.5], [-4.247, -2.124, -1.5], [-8.495, 2.124, -1.5], [-8.495, -4.248, -0.047], [-8.495, 0.0, -0.047], [-4.247, -4.248, -0.047], [-4.247, 0.0, -0.047], [0.0, 0.0, -0.047], [-10.618, -4.248, 1.5], [-10.618, 0.0, 1.5], [-6.371, -4.248, 1.5], [-6.371, 0.0, 1.5], [-2.124, 0.0, 1.5], [-6.371, 2.124, 3.048], [-10.618, -2.124, 3.048], [-6.371, -6.372, 3.048], [-6.371, -2.124, 3.048], [-2.124, -2.124, 3.048], [-8.495, -6.372, 4.501], [-8.495, -2.124, 4.501], [-4.247, -6.372, 4.501], [-4.247, -2.124, 4.501], [-8.495, 2.124, 4.501], [-8.495, -4.248, 5.954], [-8.495, 0.0, 5.954], [-4.247, -4.248, 5.954], [-4.247, 0.0, 5.954], [0.0, 0.0, 5.954], [-10.618, -4.248, 7.501], [-10.618, 0.0, 7.501], [-6.371, -4.248, 7.501], [-6.371, 0.0, 7.501], [-2.124, 0.0, 7.501], [-6.367, 2.122, 9.086], [-10.614, -2.139, 9.043], [-6.5, -6.392, 9.079], [-6.388, -2.122, 9.025], [-1.999, -2.102, 9.074], [-4.202, -1.702, 10.328], [-4.3, -6.235, 10.398], [-8.505, -2.326, 10.485], [-8.41, 1.777, 10.599], [-4.332, 1.959, 10.664], [-4.19, -3.928, 11.397], [-8.408, -4.404, 12.006], [-8.153, -0.458, 12.208], [-4.89, -0.101, 12.308], [-7.764, 2.997, 12.497], [-4.339, -7.236, 12.79], [-2.068, -3.89, 13.058], [-6.07, -3.754, 13.2], [-6.462, -1.406, 14.2], [-3.041, 0.928, 14.29], [-4.001, -5.03, 14.332], [-9.749, -4.101, 14.364], [-9.032, 1.907, 14.33], [-5.236, -3.187, 15.666], [-7.736, 0.201, 15.649], [-8.049, -2.696, 15.712], [-7.352, 3.096, 15.729], [-2.263, -3.68, 15.689], [-4.834, -0.305, 15.71], [-11.163, -2.346, 15.718], [-5.616, -6.206, 15.762], [-1.781, -0.766, 15.767], [-8.542, -5.842, 15.766], [-4.345, -7.917, 17.155], [-3.525, -1.984, 17.146], [-9.429, -1.105, 17.142], [-6.027, 1.441, 17.15], [-6.898, -4.508, 17.164], [-4.763, -0.267, 18.591], [-8.161, -2.802, 18.589], [-7.3, 3.137, 18.589], [-2.241, -3.678, 18.586], [-5.636, -6.234, 18.609], [-7.718, 0.149, 18.583], [-11.125, -2.397, 18.579], [-1.83, -0.686, 18.586], [-5.216, -3.244, 18.598], [-8.581, -5.787, 18.596], [-9.029, 1.858, 20.015], [-3.927, -4.953, 20.037], [-3.08, 1.014, 20.084], [-6.462, -1.55, 20.076], [-9.858, -4.093, 20.047], [-7.768, 0.16, 21.469], [-11.14, -2.401, 21.495], [-1.778, -0.688, 21.475], [-5.199, -3.27, 21.502], [-8.578, -5.77, 21.511], [-2.222, -3.672, 21.481], [-5.613, -6.21, 21.521], [-4.773, -0.28, 21.491], [-8.167, -2.825, 21.512], [-7.319, 3.12, 21.477], [-3.494, -1.974, 22.91], [-6.885, -4.515, 22.985], [-6.038, 1.425, 22.913], [-9.475, -1.128, 22.919], [-4.313, -7.914, 22.923]]}}, {"contact_face": "(110)", "contact_strains_percent": [1.7, -4.1], "area_angstrom2": 72.2, "formula": "Al41As20In36P19Pt21", "electron_barrier_eV": 0.05, "hole_barrier_eV": 0.7, "interface_energy_J_per_m2": 1.05, "rough_electron_barriers_at_the_semiconductors_upper_and_lower_faces_from_the_field_in_its_middle_eV": [0.12, -0.03], "k_mesh": [4, 2, 1], "largest_force_eV_per_angstrom": 0.113, "relaxation_settled": true, "thickest_mixed_layer_angstrom": 0.0, "contact_atoms": 62, "contact_atoms_over_3.6_angstrom_from_the_semiconductors": 43, "structure_from_the_learned_potential": {"lattice_angstrom": [[4.247, 4.248, 0.0], [-8.495, 8.496, 0.0], [2.146, -5.18, 42.742]], "species": ["Al", "Al", "Al", "Al", "Pt", "Pt", "Al", "Al", "Pt", "Pt", "Pt", "Al", "Al", "Al", "Al", "Pt", "Al", "Al", "P", "P", "P", "In", "In", "In", "In", "As", "As", "As", "As", "In", "In", "In", "In", "P", "P", "P", "P", "In", "In", "In", "In", "As", "As", "As", "As", "In", "In", "In", "In", "P", "P", "P", "P", "In", "In", "In", "In", "As", "As", "As", "As", "In", "In", "In", "In", "P", "P", "P", "P", "In", "In", "In", "In", "As", "As", "As", "As", "In", "In", "In", "In", "P", "P", "P", "P", "In", "In", "In", "In", "As", "As", "As", "As", "Al", "Al", "Pt", "Al", "Pt", "Pt", "Al", "Al", "Pt", "Al", "Al", "Al", "Al", "Pt", "Al", "Al", "Pt", "Al", "Al", "Al", "Al", "Al", "Al", "Pt", "Pt", "Pt", "Al", "Al", "Al", "Al", "Al", "Al", "Pt", "Pt", "Pt", "Al", "Al", "Al", "Al", "Al", "Al", "Pt", "Pt", "Pt"], "cartesian_positions_angstrom": [[-4.61, 4.681, -17.075], [0.352, 3.836, -17.071], [-2.4, 6.796, -17.038], [2.388, 5.968, -17.033], [-4.942, 7.175, -16.954], [0.689, 1.341, -16.95], [-3.224, 11.593, -16.819], [-5.276, 9.666, -16.816], [-2.129, 4.256, -16.693], [-1.154, 7.756, -15.058], [1.148, 5.006, -15.051], [3.644, 4.552, -15.008], [-3.652, 8.209, -15.007], [1.705, 2.526, -14.882], [-1.711, 10.236, -14.883], [-4.249, 10.629, -14.528], [-2.249, 5.582, -14.462], [-2.017, 2.935, -14.455], [-0.015, 6.379, -13.374], [-0.04, 2.107, -13.303], [-4.216, 6.405, -13.302], [-4.16, 12.291, -12.234], [-4.334, 8.966, -12.234], [0.051, 4.241, -11.817], [-0.04, 8.521, -11.817], [-6.37, 8.501, -10.602], [-2.285, 8.549, -10.525], [2.291, 4.206, -10.52], [-2.119, 4.252, -10.373], [-2.142, 6.445, -8.925], [-2.107, 10.662, -8.965], [2.106, 2.09, -8.964], [2.141, 6.312, -8.923], [0.0, 6.372, -7.501], [-4.247, 6.372, -7.501], [-4.247, 10.62, -7.501], [0.0, 2.124, -7.501], [0.0, 8.496, -6.048], [-4.247, 8.496, -6.048], [0.0, 0.0, -6.048], [0.0, 4.248, -6.048], [-2.124, 8.496, -4.501], [-6.371, 8.496, -4.501], [2.124, 4.248, -4.501], [-2.124, 4.248, -4.501], [-2.124, 6.372, -2.952], [-2.124, 10.62, -2.952], [2.124, 2.124, -2.952], [2.124, 6.372, -2.952], [0.0, 6.372, -1.5], [-4.247, 6.372, -1.5], [-4.247, 10.62, -1.5], [0.0, 2.124, -1.5], [0.0, 8.496, -0.047], [-4.247, 8.496, -0.047], [0.0, 0.0, -0.047], [0.0, 4.248, -0.047], [-2.124, 8.496, 1.5], [-6.371, 8.496, 1.5], [2.124, 4.248, 1.5], [-2.124, 4.248, 1.5], [-2.124, 6.372, 3.048], [-2.124, 10.62, 3.048], [2.124, 2.124, 3.048], [2.124, 6.372, 3.048], [0.0, 6.372, 4.501], [-4.247, 6.372, 4.501], [-4.247, 10.62, 4.501], [0.0, 2.124, 4.501], [0.0, 8.496, 5.954], [-4.247, 8.496, 5.954], [0.0, 0.0, 5.954], [0.0, 4.248, 5.954], [-2.124, 8.496, 7.501], [-6.371, 8.496, 7.501], [2.124, 4.248, 7.501], [-2.124, 4.248, 7.501], [-2.206, 6.396, 9.039], [-2.101, 10.621, 9.122], [2.179, 2.111, 9.027], [2.127, 6.366, 8.996], [-0.017, 6.325, 10.381], [0.02, 2.08, 10.411], [-4.283, 10.515, 10.581], [-4.225, 6.51, 10.628], [-4.164, 4.196, 11.771], [-4.271, 12.723, 11.859], [-0.018, 4.214, 11.817], [-4.359, 8.584, 12.416], [-1.847, 9.042, 13.36], [-2.099, 3.9, 13.371], [1.987, 4.137, 13.574], [-7.46, 8.431, 14.29], [-1.59, 2.018, 14.895], [-4.931, 11.041, 15.2], [-5.123, 8.498, 15.147], [-4.762, 5.929, 15.147], [-2.211, 5.478, 15.256], [0.939, 2.285, 15.3], [-2.641, 7.894, 15.33], [0.198, 4.704, 15.407], [1.437, 6.112, 17.179], [-5.991, 7.332, 17.293], [-3.958, 9.305, 17.303], [-1.107, 6.515, 17.27], [-3.146, 4.404, 17.259], [-1.416, 9.05, 17.306], [-0.269, 1.551, 17.346], [1.767, 3.577, 17.359], [-4.255, 11.788, 17.547], [-7.422, 8.634, 19.537], [-1.824, 2.924, 19.361], [-4.611, 5.769, 19.423], [-2.407, 7.964, 19.416], [-5.286, 10.774, 19.552], [0.414, 5.169, 19.371], [0.701, 2.645, 19.459], [-2.099, 5.444, 19.422], [-4.917, 8.282, 19.436], [1.744, 3.685, 21.557], [-1.102, 6.449, 21.564], [-3.894, 9.298, 21.566], [-5.955, 7.23, 21.55], [-0.323, 1.601, 21.561], [-3.108, 4.453, 21.559], [1.414, 6.19, 21.524], [-1.38, 8.963, 21.547], [-4.227, 11.821, 21.618], [-1.777, 2.952, 23.652], [-4.615, 5.733, 23.674], [-7.477, 8.593, 23.731], [-5.229, 10.805, 23.732], [0.408, 5.171, 23.666], [-2.438, 7.943, 23.663], [-2.103, 5.447, 23.742], [-4.965, 8.272, 23.643], [0.752, 2.629, 23.64]]}, "structure_relaxed_in_r2scan": {"lattice_angstrom": [[4.247, 4.248, 0.0], [-8.495, 8.496, 0.0], [2.145, -5.158, 42.65]], "species": ["Al", "Al", "Al", "Al", "Pt", "Pt", "Al", "Al", "Pt", "Pt", "Pt", "Al", "Al", "Al", "Al", "Pt", "Al", "Al", "P", "P", "P", "In", "In", "In", "In", "As", "As", "As", "As", "In", "In", "In", "In", "P", "P", "P", "P", "In", "In", "In", "In", "As", "As", "As", "As", "In", "In", "In", "In", "P", "P", "P", "P", "In", "In", "In", "In", "As", "As", "As", "As", "In", "In", "In", "In", "P", "P", "P", "P", "In", "In", "In", "In", "As", "As", "As", "As", "In", "In", "In", "In", "P", "P", "P", "P", "In", "In", "In", "In", "As", "As", "As", "As", "Al", "Al", "Pt", "Al", "Pt", "Pt", "Al", "Al", "Pt", "Al", "Al", "Al", "Al", "Pt", "Al", "Al", "Pt", "Al", "Al", "Al", "Al", "Al", "Al", "Pt", "Pt", "Pt", "Al", "Al", "Al", "Al", "Al", "Al", "Pt", "Pt", "Pt", "Al", "Al", "Al", "Al", "Al", "Al", "Pt", "Pt", "Pt"], "cartesian_positions_angstrom": [[-4.595, 4.708, -17.103], [0.336, 3.809, -17.089], [-2.434, 6.766, -17.062], [2.419, 5.978, -17.054], [-4.954, 7.191, -16.964], [0.694, 1.315, -16.962], [-3.222, 11.574, -16.802], [-5.278, 9.676, -16.8], [-2.132, 4.25, -16.667], [-1.169, 7.787, -15.093], [1.164, 4.964, -15.069], [3.656, 4.543, -15.034], [-3.662, 8.21, -15.044], [1.699, 2.476, -14.892], [-1.709, 10.274, -14.89], [-4.251, 10.623, -14.514], [-2.227, 5.598, -14.489], [-2.022, 2.91, -14.485], [-0.003, 6.387, -13.395], [-0.045, 2.132, -13.296], [-4.206, 6.371, -13.304], [-4.162, 12.332, -12.274], [-4.331, 8.914, -12.276], [0.04, 4.263, -11.822], [-0.036, 8.496, -11.811], [-6.37, 8.5, -10.605], [-2.291, 8.539, -10.525], [2.291, 4.214, -10.525], [-2.12, 4.253, -10.36], [-2.142, 6.442, -8.927], [-2.105, 10.658, -8.979], [2.105, 2.093, -8.98], [2.143, 6.309, -8.928], [0.0, 6.372, -7.501], [-4.247, 6.372, -7.501], [-4.247, 10.62, -7.501], [0.0, 2.124, -7.501], [0.0, 8.496, -6.048], [-4.247, 8.496, -6.048], [0.0, 0.0, -6.048], [0.0, 4.248, -6.048], [-2.124, 8.496, -4.501], [-6.371, 8.496, -4.501], [2.124, 4.248, -4.501], [-2.124, 4.248, -4.501], [-2.124, 6.372, -2.952], [-2.124, 10.62, -2.952], [2.124, 2.124, -2.952], [2.124, 6.372, -2.952], [0.0, 6.372, -1.5], [-4.247, 6.372, -1.5], [-4.247, 10.62, -1.5], [0.0, 2.124, -1.5], [0.0, 8.496, -0.047], [-4.247, 8.496, -0.047], [0.0, 0.0, -0.047], [0.0, 4.248, -0.047], [-2.124, 8.496, 1.5], [-6.371, 8.496, 1.5], [2.124, 4.248, 1.5], [-2.124, 4.248, 1.5], [-2.124, 6.372, 3.048], [-2.124, 10.62, 3.048], [2.124, 2.124, 3.048], [2.124, 6.372, 3.048], [0.0, 6.372, 4.501], [-4.247, 6.372, 4.501], [-4.247, 10.62, 4.501], [0.0, 2.124, 4.501], [0.0, 8.496, 5.954], [-4.247, 8.496, 5.954], [0.0, 0.0, 5.954], [0.0, 4.248, 5.954], [-2.124, 8.496, 7.501], [-6.371, 8.496, 7.501], [2.124, 4.248, 7.501], [-2.124, 4.248, 7.501], [-2.204, 6.393, 9.06], [-2.087, 10.616, 9.136], [2.19, 2.114, 9.04], [2.14, 6.363, 9.013], [-0.007, 6.308, 10.403], [0.034, 2.089, 10.436], [-4.262, 10.527, 10.59], [-4.217, 6.498, 10.658], [-4.153, 4.177, 11.796], [-4.285, 12.727, 11.886], [-0.006, 4.206, 11.862], [-4.336, 8.612, 12.465], [-1.807, 8.996, 13.413], [-2.089, 3.877, 13.4], [2.018, 4.123, 13.591], [-7.456, 8.434, 14.333], [-1.588, 1.996, 14.922], [-4.963, 11.026, 15.161], [-5.12, 8.498, 15.178], [-4.761, 5.953, 15.174], [-2.195, 5.477, 15.288], [0.916, 2.252, 15.376], [-2.664, 7.879, 15.368], [0.2, 4.678, 15.441], [1.412, 6.11, 17.182], [-5.994, 7.324, 17.3], [-3.96, 9.321, 17.294], [-1.1, 6.537, 17.297], [-3.17, 4.405, 17.27], [-1.432, 9.054, 17.308], [-0.326, 1.571, 17.387], [1.752, 3.591, 17.382], [-4.277, 11.796, 17.502], [-7.431, 8.643, 19.501], [-1.831, 2.944, 19.343], [-4.609, 5.797, 19.411], [-2.436, 7.962, 19.406], [-5.295, 10.773, 19.528], [0.392, 5.168, 19.371], [0.689, 2.655, 19.46], [-2.106, 5.449, 19.396], [-4.936, 8.294, 19.406], [1.768, 3.728, 21.522], [-1.105, 6.462, 21.528], [-3.872, 9.311, 21.516], [-5.966, 7.214, 21.51], [-0.356, 1.58, 21.533], [-3.118, 4.464, 21.533], [1.402, 6.221, 21.483], [-1.37, 8.961, 21.499], [-4.225, 11.821, 21.566], [-1.743, 2.972, 23.581], [-4.609, 5.768, 23.601], [-7.483, 8.596, 23.671], [-5.217, 10.823, 23.678], [0.402, 5.161, 23.591], [-2.475, 7.951, 23.581], [-2.101, 5.46, 23.68], [-4.981, 8.3, 23.575], [0.769, 2.628, 23.569]]}}], "notes_on_the_results": {"notes": ["in cells 1, 2 and 3 the two interfaces together are rich in the semiconductor's anions, as the search could choose among a face's endings and add atoms; a real contact with fewer to draw on could have another barrier", "at electron barriers under 0.10 eV the Fermi level is inside r²SCAN's own conduction band, whose electrons may hold the barrier up", "the search could add or remove atoms at the chemical potentials given, as if from a reservoir, and the interface energy includes what that gained; had the two crystals been their only source, with pure elements left over or the alloy's proportions shifted, the same cells would give 1.38 J/m², or less if those elements reacted in turn", "along (001) this ordered alloy is a stack of pure planes, and the search tried only three of each face's four endings, so which parent compound's layer meets the contact, and a surplus of up to a plane, may come from that limit or from only a slight preference"]}, "run_times": ["structure search with the learned potential PET-MAD, 3 runs (64 to 169 atoms): 434 to 1,171 s each on 16 vCPUs (AMD EPYC).", "r²SCAN relaxation in our DFT code, 3 runs (64 to 169 atoms): 29 to 200 s each on 16 vCPUs (AMD EPYC).", "r²SCAN single point in our DFT code (64 atoms): 131 s on 16 vCPUs (AMD EPYC).", "r²SCAN single point in our DFT code (169 atoms): 247 s on 60 vCPUs (AMD EPYC).", "r²SCAN single point in our DFT code (137 atoms): 194 s on 16 vCPUs (AMD EPYC)."]}